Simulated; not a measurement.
{"formula": "Sc3IrGa5", "space_group": "Amm2", "property": "Mössbauer parameters", "of": {"nucleus": "193Ir"}, "method": {"name": "r²SCAN", "program": "dft", "known_error": "These runs use's own PAW data, which differ from the ground state's."}, "notes": ["Spin–orbit coupling is left out, which can move the gradients at and beside Ir. In our tests it moved some heavy elements' by next to nothing, and Bi's in Bi₂Se₃ by over half."], "structure": {"cell": {"a": 4.128, "b": 11.831, "c": 6.419}, "sites": [["Sc", "2a", 0, 0, 0], ["Sc", "4d", 0, 0.2125, 0.3284], ["Ir", "2b", 0.5, 0, 0.3056], ["Ga", "2a", 0, 0, 0.5317], ["Ga", "4e", 0.5, 0.1321, 0.6423], ["Ga", "4e", 0.5, 0.1592, 0.0411]], "relaxed_in": "r²SCAN", "starting_structure": "a guess, made by putting other elements into another crystal's structure, and relaxing or resizing it with learned potentials"}, "values": {"sites": {"Ir": {"isomer_shift_mm_per_s": 0.03, "quadrupole_splitting_mm_per_s": 0.54, "Vzz_1e21_V_per_m2": 3.48, "asymmetry": 0.05, "Vzz_axis": "along c"}}}, "ground_state": {"method": "r²SCAN", "program": "dft", "energy_above_hull_meV_per_atom": 71, "magnetic_order": "none"}, "notes_on_the_results": {"notes": ["The parameters are for atoms at rest. Velocities are for the γ ray of 73 keV. The splitting has the sign of eQVzz, for the ground level's tabulated quadrupole moment Q of +751 mb (Stone, IAEA, INDC(NDS)-0833, 2021).", "By Löwdin's projections in the DFT code, Ir's d orbitals hold 8.10 electrons, and dxy + dx²−y² − (dxz + dyz)/2 − dz² is +0.04, with z along the axis of Vzz. These counts move charge from anions to cations, so they compare only between sites with like neighbours, and to about 0.03 electron. A positive imbalance makes Vzz more positive, but uneven p orbitals, which aren't counted, often outweigh it.", "The isomer shift is against Ir metal, from the density at the nucleus by a straight line that is fitted to the measured shifts of 7 sites. So few sites make the known error itself unsure, and five of them are complex ions, which we calculated in salts of our own choice.", "The remaining notes are on the crystal's structure and ground state.", "The crystal lies 71 meV per atom above another structure of this formula, one built by analogy with a form of Lu₃CoGa₅, in space group P-62m."]}, "run_times": {"this_property": ["r²SCAN single point with electric field gradients (9 atoms, 2,560 k-points): 3.9 min on 4 vCPUs (Intel Xeon).", "r²SCAN single point with electric field gradients on a coarser k-mesh as a check (9 atoms, 1,300 k-points): 82 s on 4 vCPUs (Intel Xeon).", "r²SCAN single point (9 atoms, 576 k-points): 46 s on 4 vCPUs (Intel Xeon).", "Together these used 24 vCPU-minutes."]}}